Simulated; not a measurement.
{"formula": "Au8Al3", "space_group": "R-3c", "property": "electric field gradients and quadrupole couplings", "method": {"name": "r²SCAN", "program": "dft", "known_error": "In our tests on 74 crystals, 83 quadrupole couplings of various elements lay typically 10% from the measured ones, and within 25% four times in five, though small ones can be far off."}, "notes": ["Spin–orbit coupling is left out, which can move the gradients at and beside Au. In our tests it moved some heavy elements' by next to nothing, and Bi's in Bi₂Se₃ by over half."], "caution": "Some of these results are doubtful; see the notes after them.", "values": {"sites": null}, "structure": {"cell": {"a": 7.765, "c": 42.356}, "sites": [["Au", "12c", 0, 0, 0.0628], ["Au", "12c", 0, 0, 0.2175], ["Au", "36f", 0.0004, 0.2607, 0.1142], ["Au", "36f", 0.0003, 0.3534, 0.8503], ["Al", "6b", 0, 0, 0], ["Al", "12c", 0, 0, 0.1563], ["Al", "18e", 0.3167, 0, 0.25]], "relaxed_in": "r²SCAN", "starting_structure": "a calculated one from the Materials Project"}, "ground_state": {"method": "r²SCAN", "program": "dft", "energy_above_hull_meV_per_atom": 0, "magnetic_order": "none"}, "notes_on_the_results": {"notes": ["The gradients are for atoms at rest. Vzz is the tensor's principal value of largest size, in 10²¹ V/m², and η its asymmetry. C_Q is the size of eQVzz/h, for ¹⁹⁷Au, which has spin 3/2 and Q = +547 mb (Stone, IAEA, INDC(NDS)-0833, 2021). A site's number counts its element's sites in the structure's order. None is given as a value, since a gradient at Au didn't settle.", "At Au1, Vzz = +5.68 along c (towards a neighbouring Al) and η = 0, so ¹⁹⁷Au has C_Q = 75.1 MHz and its NQR line at 37.5 MHz.", "The gradient at Au2 didn't settle, since its Vzz of about −0.97 changes by 0.48 on a coarser mesh of k-points.", "At Au3, Vzz = +14.8 at 74° to its shortest bond (to Al) and η = 0.60, so ¹⁹⁷Au has C_Q = 196 MHz and its NQR line at 104 MHz.", "At Au4, Vzz = +12.6 at 62° to its shortest bond (to Al) and η = 0.10, so ¹⁹⁷Au has C_Q = 167 MHz and its NQR line at 83.7 MHz.", "By Löwdin's projections, Au1's d orbitals hold 9.68 electrons, and dxy + dx²−y² − (dxz + dyz)/2 − dz² is −0.01, with z along the axis of Vzz; Au3's d orbitals hold 9.69 electrons, and dxy + dx²−y² − (dxz + dyz)/2 − dz² is −0.05, with z along the axis of Vzz; Au4's d orbitals hold 9.67 electrons, and dxy + dx²−y² − (dxz + dyz)/2 − dz² is −0.04, with z along the axis of Vzz. These counts move charge from anions to cations, so they compare only between sites with like neighbours, and to about 0.03 electron. A positive imbalance makes Vzz more positive, but uneven p orbitals, which aren't counted, often outweigh it.", "Vzz at other sites: Al1 +0.97, Al2 −0.06, Al3 −1.11 (with η = 1.00, so of unsure sign). Vzz at Al2 is unsure, since it changes much with the k-points.", "At another element's site that isn't called unsure, a coarser mesh of k-points may change the gradient by up to a quarter, or by 0.04 × 10²¹ V/m² where it is small."]}, "run_times": {"this_property": ["r²SCAN single point with electric field gradients, 2 runs (44 atoms, 800 eV cutoff): 60 s (81 k-points) and 2.5 min (196 k-points) on 16 vCPUs (AMD EPYC).", "r²SCAN single point (44 atoms, 196 k-points): 78 s on 16 vCPUs (AMD EPYC).", "Together these used 77 vCPU-minutes."]}}